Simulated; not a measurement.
{"formula": "CaMg2Ga", "space_group": "P4/nmm", "property": "plasma frequency and Fermi velocity", "method": {"name": "r²SCAN", "program": "The DFT code and BoltzTraP2 26.3.1", "known_error": "In our tests on 28 metals, its plasma frequencies missed the measured ones by 13% in the median and were mostly too high, most of all in the magnets Fe and FeSn, at 1.7 and 2.6 times the measured."}, "notes": ["BoltzTraP2 interpolated the bands from 252 irreducible k-points. The sums over the Fermi surface are at 300 K, without spin–orbit coupling. The plasma frequency is Drude's, unscreened. All electrons are taken to have one mean free path λ, which isn't calculated. Correlations that make electrons heavier are left out."], "caution": "The crystal's structure or ground state is in some doubt; see the notes after the results.", "values": {"plasma_frequency_eV": 4.6, "rms_fermi_velocity_1e5_m_per_s": 6.95, "resistivity_times_mean_free_path_1e-16_ohm_m2": 17.0, "lowest_plasma_frequency_eV": 1.69, "highest_plasma_frequency_eV": 5.51, "resistivity_times_mean_free_path_along_best_axis_1e-16_ohm_m2": 11.9, "resistivity_times_mean_free_path_along_worst_axis_1e-16_ohm_m2": 114}, "structure": {"origin_choice": 2, "cell": {"a": 4.248, "c": 10.966}, "sites": [["Ca", "2c", 0.25, 0.25, 0.2536], ["Mg", "2a", 0.75, 0.25, 0], ["Mg", "2c", 0.25, 0.25, 0.57], ["Ga", "2c", 0.25, 0.25, 0.8304]], "relaxed_in": "r²SCAN", "starting_structure": "a calculated one from the Alexandria database"}, "ground_state": {"method": "r²SCAN", "program": "dft", "energy_above_hull_meV_per_atom": 41, "magnetic_order": "none"}, "notes_on_the_results": {"notes": ["The plasma frequency is 5.51 eV in the ab plane and 1.69 along c, with a root mean square of 4.60. On their own k-mesh, these sums have 0.42 states per eV and atom at the Fermi level.", "The resistivity times λ is 11.9 × 10⁻¹⁶ Ω m² in the ab plane and 114 along c, with a harmonic mean of 17.0.", "The remaining notes are on the crystal's structure and ground state.", "The crystal lies 41 meV per atom above another structure of this formula, one from Alexandria in space group Cmcm."]}, "run_times": {"this_property": ["r²SCAN single point with band energies, 2 runs (8 atoms, 256 k-points): 27 s (bands at 50 k-points) and 29 s (bands at 105 k-points) on 4 vCPUs (Intel Xeon).", "r²SCAN single point with band energies, 3 runs (8 atoms, 256 k-points): from 10 s to 10 s (both of those: bands at 320 k-points) on 16 vCPUs (Intel Xeon), summing to 30 s.", "BoltzTraP2, band interpolation and Boltzmann transport, 3 runs (8 atoms): from 4 s (7 bands, 50 irreducible k-points) to 5 s (8 bands, 252 irreducible k-points) on 4 vCPUs (AMD EPYC), summing to 14 s.", "Together these used 13 vCPU-minutes."]}}